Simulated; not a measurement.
{"formula": "Rb2InBr5", "space_group": "I4mm", "property": "spin–orbit splittings at the band edges", "method": {"name": "r²SCAN with spin–orbit coupling", "program": "dft", "known_error": "In our tests on 11 semiconductors with no atom heavier than tellurium, r²SCAN's split-off energies were typically 5% under the measured ones (in Carrier and Wei, arXiv:cond-mat/0403409), while its gaps are usually too narrow, and its spin splittings have had only one test against measurement (Sakano et al., arXiv:1205.3005)."}, "notes": ["The bands, and so the gap, were made self-consistent with spin–orbit coupling, with no atom moved.", "Coordinates of k are in the reciprocal axes of the conventional cell.", "The remaining notes are on the crystal's structure and ground state.", "The gap of a halide in r²SCAN+rVV10 is typically 25 to 35% too narrow, by our tests."], "values": {"r²SCAN_gap_without_the_coupling_eV": 2.89, "r²SCAN_gap_with_the_coupling_eV": 2.82, "valence_top_at": "near k = (0.25, 0, 0)", "conduction_bottom_at": "Γ", "valence_spin_splitting_meV": 63, "conduction_spin_splitting_meV": 0, "conduction_spin_splitting_coefficient_α_eV_Å": "under 0.05"}, "structure": {"cell": {"a": 7.907, "c": 9.653}, "sites": [["Rb", "4b", 0, 0.5, 0], ["In", "2a", 0, 0, 0.2066], ["Br", "2a", 0, 0, 0.9462], ["Br", "8c", 0.2313, 0.2313, 0.2581]], "relaxed_in": "r²SCAN+rVV10", "starting_structure": "a calculated one from the Alexandria database"}, "ground_state": {"method": "r²SCAN+rVV10", "program": "dft", "energy_above_hull_meV_per_atom": 49, "magnetic_order": "none"}, "notes_on_the_results": {"notes": ["Without the coupling, neither edge is a threefold level that lies clear of the other bands, so no split-off energy is given.", "Spins at the valence edge: the band's two branches lie 63 meV apart. The edge lies 0.199 Å⁻¹ from Γ, where time reversal makes them meet, and 37 meV higher than the band there. The mean of the two branches is higher at the edge too, and without the coupling the edge already lies 0.25 Å⁻¹ from Γ. So it has been moved by something besides the splitting, and no linear coefficient describes it. Close to Γ the band's branches part by 2αk, with α of 0.31 eV Å across [0 0 1] and next to nothing along it, which doesn't count as the edge's.", "Spins at the conduction edge: the band's two branches lie within 1 meV of each other. Near Γ they have no splitting that is linear in k, or one with a coefficient under 0.05 eV Å. The fit gives about 0.047, which is too small to be resolved here."]}, "run_times": {"this_property": ["r²SCAN single point, 2 runs (8 atoms): 6 s (3×3×3 k-mesh) and 12 s (5×5×5 k-mesh) on 4 vCPUs (Intel Xeon).", "r²SCAN single point with band energies, 2 runs (8 atoms, 3×3×3 k-mesh): 13 s (bands at 16 k-points) and 18 s (bands at 38 k-points) on 4 vCPUs (Intel Xeon).", "r²SCAN+SOC single point with band energies (8 atoms, 3×3×3 k-mesh, with a search for the band edges over many further k-points): 23 s on 16 vCPUs (Intel Xeon).", "Together these used 9.4 vCPU-minutes."]}}